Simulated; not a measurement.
{"formula": "Hg2(AsO4)F", "space_group": "C2/c", "property": "doping limits", "method": {"name": "r²SCAN supercells of the charged native defects, at one k-point, corrected for their size, and set against HSE06's band edges", "program": "VASP 6.6.1, with our DFT code for the band edges and the permittivity, and pydefect 0.10.1 for the correction", "known_error": "Where two crystals' limits differed by 0.75 eV or more, the one with the lower value had reached the higher measured carrier density in 26 of 26 p-type pairs, mostly against three oxides, and 36 of 47 n-type ones, and in wide gaps the limits can be too hopeful by 0.7 eV or more."}, "notes": ["The limits are from vacancies of Hg, As, O and F; the vacancy of a whole AsO₄ ion; interstitial Hg, As, O and F; the antisites F on O, F on Hg, F on As, O on Hg, O on As, Hg on F, Hg on O, As on F, As on O, As on Hg, O on F and Hg on As. Of the sites of O, only three were calculated. Net charges are in brackets, with any spin. With its electrons paired, each is taken at its usual charges, or, if it has none, at growing charges of both signs, up to one that is too great for it, and beyond 4 only as far as its ions' full charges lead. Unpaired electrons are tried where one of those states has a level for them. A listed state needn't be the defect's stable one anywhere in the gap, and at a high charge may include carriers that the host traps beside it. No molecular ion was calculated as an interstitial. The supercell has 96 atoms, and its images lie 11.8 Å apart. There, at one mean-value k-point, away from Γ, VASP relaxed 185 defect structures with PBEsol, and then, with r²SCAN, each defect's best at each charge that it held. A relaxation stops, often at its first step in the second functional, once it is predicted to gain under 4 meV more in the first or 8 meV in the second, and that gain is counted. One that runs out of steps may have up to 50 meV left. The size correction (after Kumagai and Oba) uses a static permittivity of 10.7 to 15.9 by axis.", "A limit is the Fermi level at which the first of these native defects costs nothing, and says nothing of whether a dopant dissolves or is shallow. The growth may be as rich in F as the element is at 0 K, and isn't limited by the hot gas.", "The remaining notes are on the crystal's structure and ground state.", "The gap in r²SCAN is typically 20 to 30% too narrow, by our tests."], "structure": {"cell": {"a": 14.915, "b": 6.748, "c": 11.815, "beta": 124.04}, "sites": [["Hg", "8f", 0.0527, 0.2473, 0.4868], ["Hg", "8f", 0.1518, 0.3871, 0.8414], ["As", "8f", 0.1777, 0.1076, 0.3053], ["O", "8f", 0.0852, 0.0593, 0.1381], ["O", "8f", 0.1358, 0.2995, 0.3575], ["O", "8f", 0.1878, 0.0847, 0.904], ["O", "8f", 0.2034, 0.3414, 0.6752], ["F", "8f", 0.0124, 0.4147, 0.8913]], "relaxed_in": "r²SCAN", "starting_structure": "a guess, made by putting other elements into another crystal's structure, and relaxing or resizing it with learned potentials"}, "values": {"host_band_gap_eV": 2.21, "p_type_limit_above_valence_band_eV": 1.26, "n_type_limit_below_conduction_band_eV": -0.32, "growth_for_these_limits": "the one that needs the least gas"}, "ground_state": {"method": "r²SCAN", "program": "our DFT code", "energy_above_hull_meV_per_atom": 0, "magnetic_order": "none"}, "notes_on_the_results": {"notes": ["Aligned by the mean electrostatic potential, HSE06's valence-band top lies 0.70 eV below r²SCAN's, and its conduction-band bottom 0.39 eV above r²SCAN's, whose gap is 1.11 eV with the supercell's settings. These values leave out spin–orbit coupling, which narrows the ground state's gap by 0.05 eV. The chemical potentials are bounded by the crystal's competing phases, calculated in our DFT code with r²SCAN at 0 K, and by O₂ at 1000 K and 1 bar, with free energies from CODATA and the NIST-JANAF tables. Any lower form of its own formula is ignored.", "p-type limit: 1.26 eV, counted from the valence-band top into the gap. With the Fermi level there, the F vacancy (+) costs nothing. This is with chemical potentials, counted from the elements at 0 K, of −0.44 eV for Hg, −3.12 eV for As, −0.59 eV for O and −2.28 eV for F, in equilibrium with solid Hg₃(AsO₄)₂ from the Materials Project, solid HgF from the Materials Project and solid HgAs₂O₆ from the Materials Project. By these energies the crystal can't form from O₂ at 1000 K and 1 bar (−1.10 eV for O), so the growth that needs the least of that gas is taken, whether or not it is the best. For p-type doping it is usually the worst.", "In that growth, with the Fermi level at the valence-band top, the formation energies, in the order in which the donors would pin it, are −1.26 eV for the F vacancy (+), −2.05 eV for interstitial Hg (2+), −3.02 eV for As on Hg (3+), −0.97 eV for F on O (+), −2.91 eV for Hg on F (3+), −1.49 eV for the O vacancy (2+), −0.72 eV for Hg on F (+), −1.41 eV for Hg on F (2+, spin 1/2), −1.96 eV for the AsO₄ vacancy (3+), −1.83 eV for interstitial As (3+), −2.36 eV for As on F (4+), −1.04 eV for Hg on O (2+), −0.50 eV for As on Hg (+), −0.40 eV for As on O (3+), 0.04 eV for As on F (3+, spin 1/2), 1.62 eV for As on O (5+), 1.63 eV for As on O (4+, spin 1/2), 0.94 eV for As on F (2+), 8.81 eV for O on As (3+), 3.14 eV for As on O (+), 3.17 eV for interstitial F (+), 9.58 eV for F on As (2+), 5.59 eV for F on As (+, spin 3/2) and 6.94 eV for O on As (+, spin 1). Where a defect costs more at a greater charge, by these energies it never takes that charge with the Fermi level in the gap. For a lower form of As on O (5+) there is only a rough estimate from PBEsol, by which it would pin the Fermi level later. Around the F vacancy (+), its 4 nearest Hg (at first 2.42 to 2.47 Å away) move about 0.2 Å outwards, and its 2 nearest O (at first 2.84 to 2.90 Å away) move about 0.1 Å inwards.", "n-type limit: −0.32 eV, counted from the conduction-band bottom into the gap, and so inside the band. Only with the Fermi level there would interstitial F (−) cost nothing. This is in the same growth.", "In that growth, with the Fermi level at the conduction-band bottom, the formation energies, in the order in which the acceptors would pin it, are 0.32 eV for interstitial F (−), 1.12 eV for the Hg vacancy (2−), 0.72 eV for O on F (−), 1.47 eV for interstitial O (2−), 2.38 eV for F on Hg (3−), 3.77 eV for Hg on As (3−), 7.09 eV for F on As (4−), 3.59 eV for O on Hg (2−), 5.47 eV for O on As (3−), 1.94 eV for interstitial O (−, spin 1/2), 3.95 eV for Hg on As (2−, spin 1/2), 7.30 eV for F on As (3−, spin 1/2), 5.12 eV for As on F (2−), 5.59 eV for O on As (2−, spin 1/2), 3.41 eV for O on Hg (−, spin 1/2), 7.91 eV for F on As (2−, spin 1), 3.97 eV for F on Hg (−), 5.00 eV for As on O (−), 5.34 eV for As on F (−, spin 1/2), 6.45 eV for O on As (−) and 9.77 eV for F on As (−, spin 1/2). Where a defect costs more at a greater charge, by these energies it never takes that charge with the Fermi level in the gap. For the As vacancy (5−) and O on As (7−) there is only a rough estimate from PBEsol, by which each would pin the Fermi level later. Interstitial F (−) has 1 As at 1.94 Å.", "Interstitial As (5+), interstitial As (4+), F on Hg (+), F on As (4+), F on As (3+), O on Hg (2+), O on Hg (+), O on As (2+), Hg on O (4+), Hg on O (3+), As on F (6+), As on F (5+), As on O (7+) and As on O (6+) are left out, since each doesn't hold that charge here, and takes electrons from the valence band or from distant atoms. As on O (2+), the F vacancy (−), F on As (6−), F on As (5−), O on Hg (4−), O on Hg (3−), O on As (5−), O on As (4−), Hg on F (−), Hg on O (2−), Hg on O (−), As on F (4−), As on F (3−), As on O (3−) and As on O (2−) are left out, since each doesn't hold that charge here, and gives electrons to the conduction band or to distant atoms. Whether a defect holds a charge was tested only in PBEsol or r²SCAN, so a state that is left out might be held with the Fermi level between r²SCAN's band edge and HSE06's. The n-type limit lies beyond r²SCAN's own band edge, so such a state could pin the Fermi level sooner. A hole or an electron in a wide orbital that is made of a band's own states is taken to move with that band's edge from r²SCAN to HSE06. The formation energies above include that change, which is 1.40 eV for interstitial F (+), 0.70 eV for O on As (+, spin 1), 2.80 eV for O on As (3+) and 0.70 eV for F on As (−, spin 1/2)."]}, "run_times": {"this_property": ["Our DFT code, r²SCAN single point (32 atoms, 24 k-points): 27 s on 4 vCPUs (Intel Xeon).", "Our DFT code, r²SCAN single point (32 atoms, 72 k-points): 18 s on 16 vCPUs (Intel Xeon).", "Our DFT code, HSE06 single point with band energies (32 atoms, 45 k-points, bands at 1 k-point): 8.7 min on 32 vCPUs (Intel Xeon).", "Our DFT code, r²SCAN single point with band energies (32 atoms, 45 k-points, bands at 4 k-points): 13 s on 16 vCPUs (AMD EPYC).", "Our DFT code, r²SCAN DFPT Γ-point phonons, permittivity and Born charges with their ground state (32 atoms, 60 k-points, further k-points of its own for the field's response): 14 min on 16 vCPUs (Intel Xeon).", "pydefect, finite-size charge corrections, 236 runs: 1 to 4 s each on 4 vCPUs, summing to 8.9 min.", "Its runs, timed or not, include those on the perfect crystal, and any on an element, but not those behind its hull of competing phases."]}}